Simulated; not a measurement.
{"formula": "CeHf2MoO8", "space_group": "Cmmm", "property": "magnetic ground state among collinear orders", "method": {"name": "r²SCAN+U (U = 1 eV on Ce and 2.7 eV on Mo)", "program": "dft", "known_error": "On oxides and halides of Ce and uranium we have tested it on only two measured magnets, which are too few to give its error."}, "notes": ["The moments are spins alone, and a site's is that within a sphere whose radius is about 0.4 of its atom's shortest bond. That holds only a third to three quarters of a 4d or 5d ion's spin.", "The values with spin–orbit coupling rest on a further run, with no atom moved and the spins started along c. All the others leave it out.", "The gap in r²SCAN+U may be too narrow, but a U on Mo or W can also open a gap in a crystal that is really a metal."], "caution": "Some of these results are doubtful; see the notes after them.", "structure": {"cell": {"a": 6.911, "b": 6.924, "c": 6.557}, "sites": [["Ce", "2a", 0, 0, 0], ["Hf", "4l", 0, 0.5, 0.2564], ["Mo", "2d", 0, 0, 0.5], ["O", "4i", 0, 0.3188, 0], ["O", "4j", 0, 0.2975, 0.5], ["O", "8o", 0.2014, 0, 0.272]], "relaxed_in": "r²SCAN+U (U = 1 eV on Ce and 2.7 eV on Mo)", "starting_structure": "a calculated one from the Alexandria database"}, "values": {"magnetic_order": "antiferromagnetic", "kind_of_order_is_decided_in_this_method": true, "net_moment_μB_per_formula_unit": 0.0, "site_moments_μB": {"Ce": [0.1, -0.1], "Mo": [1.12, -1.12]}, "with_spin_orbit": {"sizes_of_spin_moments_μB": {"Mo": 1.11}}, "without_it_on_the_same_k_points": {"sizes_of_spin_moments_μB": {"Mo": 1.12}}, "list_of_orders": [{"order": "the ground state's order (spins opposed in half of the Mo–Mo pairs at 4.89 Å and none at 6.56 Å)", "energy_meV_per_magnetic_atom": -1.9}, {"order": "parallel spins", "energy_meV_per_magnetic_atom": 0}, {"order": "spins opposed in all of the Mo–Mo pairs at 4.89 Å and none at 6.56 Å", "energy_meV_per_magnetic_atom": 1.5}, {"order": "spins opposed in half of the Mo–Mo pairs at 4.89 Å and all at 6.56 Å", "energy_meV_per_magnetic_atom": 6.5}]}, "ground_state": {"method": "r²SCAN+U", "program": "dft", "energy_above_hull_meV_per_atom": 114}, "notes_on_the_results": {"notes": ["By their coarse meshes of k-points, the list's energies can be several meV off.", "Spins are opposed in half of the Mo–Mo pairs at 4.89 Å and in none at 6.56 Å. The spins form alternating (110) layers, 4.9 Å apart.", "This is the lowest state found from seven collinear starts. The list's distances and energies, per Mo, are from rougher runs with fewer k-points, on the structure relaxed from parallel spins. With the full k-points, and relaxed only where that promised a gain, this state lies 1.8 meV per Mo below parallel spins. Relaxing this order promised next to no gain, so its structure is the one to which the parallel start relaxed. The list leaves out further states, from +8.4 up.", "The electrons with a U may settle in several states, and this is the lowest that a search found in this cell."]}}